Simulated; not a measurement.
{"formula": "Tl5SbSe4Cl2", "space_group": "Amm2", "property": "orbital make-up of the electronic states", "method": {"name": "r²SCAN+rVV10, with Löwdin's projections of the states", "program": "our DFT code", "known_error": "In our tests on 61 crystals, our DFT code and VASP agreed within 0.05 eV on a centre and 1 point on a share nine times in ten, but another choice of orbitals often changes a share by 10 to 60% of itself, and typically moves a centre by 0.1 eV, or by 0.3 for an early metal's d and 0.7 for a metal's p."}, "notes": ["Our DFT code projects the states on free atoms' orbitals, made orthogonal by Löwdin's method, and our own script averages over energy, so counts and shares are approximate.", "A shell's centre is the mean energy of the middle 80% of its filled states, over all its element's atoms, and its marks are the means around their 10% and 90% points. Its count includes its share of the bonds, so a formally empty shell has one too.", "Energies are from the valence-band top, and states are counted down to −17 eV. A shell may have gaps between its marks, so its centre is a mean and needn't be a level. Weight in a distant band can pull a mark far out, and the centre too.", "The shares of the highest filled and the lowest empty state are means over any states that are degenerate with them. Those within 0.3 eV can differ, since a flatter band nearby can outweigh that state.", "The rest of the states lies in shells that aren't named, such as most elements' outer s, or in no orbital, as between the atoms.", "These states are calculated without spin–orbit coupling, which would split Sb 5p, Se 4p and Tl 6p.", "The remaining notes are on the crystal's structure and ground state.", "Without spin–orbit coupling, a narrow gap in r²SCAN+rVV10 of a compound of Sb, Te, Hg or Tl can be too wide as well as too narrow."], "caution": "The crystal's structure or ground state is in some doubt; see the notes after the results.", "structure": {"cell": {"a": 9.803, "b": 9.907, "c": 7.901}, "sites": [["Tl", "2a", 0, 0, 0], ["Tl", "8f", 0.2478, 0.1828, 0.4256], ["Sb", "2b", 0.5, 0, -0.0202], ["Se", "4c", 0.287, 0, 0.8084], ["Se", "4e", 0.5, 0.209, 0.1522], ["Cl", "4d", 0, 0.2822, 0.1879]], "relaxed_in": "r²SCAN+rVV10", "starting_structure": "a calculated one from the Alexandria database"}, "values": {"filled_shells": {"Tl 6s": {"electrons_per_atom": 1.9, "centre_eV": -4.36, "lower_mark_eV": -5.8, "upper_mark_eV": -0.9}, "Tl 6p": {"electrons_per_atom": 0.9, "centre_eV": null, "lower_mark_eV": null, "upper_mark_eV": -1.0}, "Sb 5s": {"electrons_per_atom": 1.4, "centre_eV": -10.39, "lower_mark_eV": -14.1, "upper_mark_eV": -8.0}, "Sb 5p": {"electrons_per_atom": 2.6, "centre_eV": null, "lower_mark_eV": null, "upper_mark_eV": -2.8}, "Se 4p": {"electrons_per_atom": 4.5, "centre_eV": -2.0, "lower_mark_eV": -5.3, "upper_mark_eV": -0.6}, "Cl 3p": {"electrons_per_atom": 5.4, "centre_eV": -2.51, "lower_mark_eV": -4.3, "upper_mark_eV": -1.4}}, "shares_within_0.3_eV_of_the_valence_band_top_percent": {"Se 4p": 64, "Tl 6s": 20, "Cl 3p": 11, "Tl 6p": 4, "the rest": 1}, "shares_within_0.3_eV_of_the_conduction_band_bottom_percent": {"Se 4p": 37, "Tl 6p": 35, "Sb 5s": 20, "Tl 6s": 2, "Cl 3p": 1, "Sb 5p": 1, "the rest": 4}, "shares_of_the_highest_filled_state_percent": {"Se 4p": 45, "Tl 6s": 33, "Cl 3p": 19, "Tl 6p": 3, "the rest": 1}, "shares_of_the_lowest_empty_state_percent": {"Tl 6p": 41, "Se 4p": 32, "Sb 5s": 20, "Tl 6s": 3, "the rest": 4}}, "ground_state": {"method": "r²SCAN+rVV10", "program": "our DFT code", "energy_above_hull_meV_per_atom": 58, "magnetic_order": "none"}, "notes_on_the_results": {"notes": ["Part of Tl 6p lies far down, among the s bands, which pull its lower mark down to −13.6 eV, and can pull its centre too, which comes out at −4.06 eV, so neither is given as a value.", "Part of Sb 5p lies far down, among the s bands, which pull its lower mark down to −12.6 eV, and can pull its centre too, which comes out at −5.35 eV, so neither is given as a value.", "The remaining notes are on the crystal's structure and ground state.", "The crystal's relaxation moved far from the starting structure."]}, "run_times": {"this_property": ["Our DFT code, r²SCAN+rVV10 single point with density of states (12 atoms, 48 k-points, 486-point k-mesh for the density of states): 65 s on 16 vCPUs (Intel Xeon)."]}}